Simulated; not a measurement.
{"formula": "MoMn2P", "space_group": "Cmcm", "property": "magnetic ground state among collinear orders", "method": {"name": "r²SCAN", "program": "dft", "known_error": "On metals of V to Ni other than oxides and halides in our tests, it told rightly whether a magnet has a net moment or is an antiferromagnet in 82 of 96, made strong magnets' net moments 14% too large on average, and gave moments to 13 of 22 that have no magnetic order. Its competing phases and elements may have used any of our builds. Put on one zero, their energies agreed within 0.13 meV per atom in nine of ten, but about one magnetic run in fifty ended in another state."}, "notes": ["The moments are spins alone, and a site's is that within a sphere whose radius is about 0.4 of its atom's shortest bond.", "Plain r²SCAN's moments in the antiferromagnetic metals that we tested were about right where the measured ones are large, but 1 to 2 μB too high where those are about 2 μB or less. Plain r²SCAN also gives moments, small or large, to many metals that have no magnetic order."], "caution": "Some of these results are doubtful; see the notes after them.", "structure": {"cell": {"a": 3.348, "b": 8.992, "c": 6.843}, "sites": [["Mo", "4c", 0, 0.0466, 0.25], ["Mn", "8f", 0, 0.3617, 0.0483], ["P", "4c", 0, 0.7654, 0.25]], "relaxed_in": "r²SCAN", "starting_structure": "a calculated one from the Alexandria database"}, "values": {"magnetic_order": "antiferromagnetic", "kind_of_order_is_decided_in_this_method": true, "net_moment_μB_per_formula_unit": 0.0, "site_moments_μB": {"Mn": [2.72, -2.72]}, "list_of_orders": [{"order": "the ground state's order (spins opposed in all of the other Mn–Mn pairs at 2.64 Å, none of the bridged Mn–Mn pairs at 2.65 Å and all of the Mn–Mn pairs at 2.72 Å)", "energy_meV_per_magnetic_atom": -81}, {"order": "spins opposed in all of the other Mn–Mn pairs at 2.64 Å, half of the bridged Mn–Mn pairs at 2.65 Å and none of the Mn–Mn pairs at 2.72 Å", "energy_meV_per_magnetic_atom": -37}, {"order": "spins opposed in none of the other Mn–Mn pairs at 2.64 Å, none of the bridged Mn–Mn pairs at 2.65 Å and all of the Mn–Mn pairs at 2.72 Å", "energy_meV_per_magnetic_atom": -35}, {"order": "parallel spins", "energy_meV_per_magnetic_atom": 0}]}, "ground_state": {"method": "r²SCAN", "program": "dft", "energy_above_hull_meV_per_atom": 29}, "notes_on_the_results": {"notes": ["By their coarse meshes of k-points, the list's energies can be several meV off.", "Spins are opposed in all of the Mn–Mn pairs at 2.57 Å and in none at 2.70 Å.", "This is the lowest state found from 19 collinear starts. The list's distances and energies, per Mn, are from rougher runs with fewer k-points, on the structure relaxed from parallel spins. With the two compared states relaxed and with the full k-points, this state lies 123 meV per Mn below parallel spins. The list leaves out further states, from −29 up."]}}